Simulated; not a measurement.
{"formula": "Ti2VRh9", "space_group": "P4/mmm", "property": "optical response and colour of a metal", "method": {"name": "r²SCAN", "program": "dft", "known_error": "In our tests on 21 metals, its reflectance near 633 nm missed the measured one by 4 percentage points in the median, but by 19 to 28 in copper, TiN and AuAl₂, and in an earlier test by 38 in VN."}, "notes": ["The spectrum is that of independent particles, without local fields or spin–orbit coupling. The free electrons' damping isn't calculated, but taken as 0.1 eV. The transitions between bands are smeared by 0.1 eV, and their lifetimes, which would smooth peaks and dips, are left out.", "A reflectance is a flat surface's at normal incidence, and the colour is that of its mirror reflection in daylight. They and ε are means over polarisations. The film is free-standing and has that mean ε, and the sunlight is AM1.5G. The sphere is far smaller than the wavelength, and a value for a range is a mean over photon energy.", "The lowest plasmon is taken as the first energy at which ε₁ rises through zero with an ε₂ under 2, or under 5 if that zero is sharp. The strongest peak of energy loss can lie far higher. Over 8 eV ε₁ often grazes zero, so the plasmon can be many eV wide, and another zero could have counted. Its energy hasn't been tested against measurement."], "structure": {"cell": {"a": 3.804, "c": 11.424}, "sites": [["Ti", "2g", 0, 0, 0.3343], ["V", "1a", 0, 0, 0], ["Rh", "1c", 0.5, 0.5, 0], ["Rh", "2e", 0, 0.5, 0.5], ["Rh", "2h", 0.5, 0.5, 0.3314], ["Rh", "4i", 0, 0.5, 0.1619]], "relaxed_in": "r²SCAN", "starting_structure": "a calculated one from the Alexandria database"}, "values": {"unscreened_plasma_energy_of_free_electrons_eV": 5.62, "least_unscreened_plasma_energy_over_polarisations_eV": 5.34, "polarisation_of_plasmon_and_onset": "none, as they are those of the mean ε", "lowest_plasmon_eV": 9.51, "interband_onset_eV": null, "reflectance_percent": {"450 nm": 72, "550 nm": 69, "633 nm": 67, "650 nm": 67}, "permittivity_at_633_nm": {"ε1": -0.56, "ε2": 49}, "interband_ε2": {"0.5 eV": 38, "0.75 eV": 39, "1 eV": 59, "1.25 eV": 50, "1.5 eV": 64, "2 eV": 48, "3 eV": 26, "5 eV": 6.2}, "plasmonic_quality_−ε1/ε2_at_633_nm": 0.01, "colour_CIELAB": {"L*": 87, "a*": -1, "b*": -3, "C*": 3}, "sunlight_absorbed_by_an_opaque_piece_percent": 31, "daylight_through_a_10_nm_film_percent": 7, "width_of_hyperbolic_range_eV": 0.0, "absorption_of_a_small_sphere_in_water_um2_per_um3": {"400 to 700 nm": 6.2, "700 to 1350 nm": 2.4}, "mean_interband_ε2_from_800_to_2500_nm": 51}, "ground_state": {"method": "r²SCAN", "program": "dft", "energy_above_hull_meV_per_atom": 0, "magnetic_order": "none"}, "notes_on_the_results": {"notes": ["The free electrons' plasma energy is 5.62 eV (5.8 across c and 5.3 along c). The mean ε₁ first rises through zero at 0.73 eV, but with an ε₂ of 45 that is too damped to count as a plasmon. The lowest zero that is sharp, or has little loss, is the plasmon at 9.51 eV.", "Up to 8 eV, the mean ε₂ of the transitions between bands has a local peak of 65 at 1.5 eV. It is already over 1 at 0.3 eV, the lowest energy that is looked at, so no onset is given. A clear window, in which it stays under 1 just above the plasmon, is looked for only where the plasmon lies under 5 eV.", "The absorption of a small sphere of it in water has no strong, clear peak between 0.5 and 5 eV, but rises to 57 μm² per μm³ by 5 eV. The sphere's plasmon needs ε₁ near −3.5 and a small ε₂.", "From 1.56 eV to 1.80 eV, ε₁ is negative for one polarisation and positive for another, and that is the widest of several such stretches. But to count as hyperbolic it has to be larger in size than ε₂ in both, and no such range is 0.05 eV wide. Within that stretch it comes nearest at 1.64 eV, where ε is −3.6 + 55i across c and 4.1 + 59i along c."]}, "run_times": {"this_property": ["r²SCAN single point with independent-particle optics (12 atoms, 384 k-points, 192-point k-mesh for the optics, 210 bands, k·p interpolation between the k-points): 2.4 min on 4 vCPUs (AMD EPYC)."]}}